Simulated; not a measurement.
{"formula": "Zr2O(AsO4)2", "space_group": "C2/m", "property": "Seebeck coefficient against doping and temperature", "of": {"carriers": "electrons"}, "method": {"name": "Boltzmann equation at a constant relaxation time, on r²SCAN's bands with spin–orbit coupling", "program": "The DFT code and BoltzTraP2 26.3.1", "known_error": "In our only tests with gaps over 1 eV in r²SCAN, on three oxides and TiCoSb, whose gaps reach 2.2 eV, it fell short of all 14 measured coefficients, typically by a third."}, "notes": ["BoltzTraP2 interpolated the bands from 192 k-points that symmetry leaves distinct, and misses further points near the edges by about 2 meV.", "Each mass is that of one parabolic band with as many electrons and the same conductivity or Seebeck coefficient.", "The values without an axis are for grains of all orientations side by side. In so low a symmetry the axes are the conductivity's principal ones, which are found anew at each doping and temperature.", "While one sign of carrier conducts, the coefficient depends on how the relaxation time changes with energy, and not on its length. The second set of values has scattering in proportion to the density of states, which in doped crystals missed measurements by more, nearly always falling short, and sometimes had the wrong sign.", "Doping only moves the Fermi level in the static crystal's bands, which is crude at 10²¹ per cm³. Phonon drag and polarons are left out, and whether the crystal can be so doped or so heated isn't calculated.", "The remaining notes are on the crystal's structure and ground state.", "The gap in r²SCAN is typically 20 to 30% too narrow, by our tests."], "caution": "Some of these results are doubtful; see the notes after them.", "structure": {"cell": {"a": 14.041, "b": 6.864, "c": 10.437, "beta": 132.33}, "sites": [["Zr", "4i", 0.0447, 0, 0.3599], ["Zr", "4i", 0.1502, 0, 0.0946], ["As", "4i", 0.25, 0, 0.8375], ["As", "4i", 0.373, 0, 0.5437], ["O", "4i", 0.042, 0, 0.1564], ["O", "4i", 0.1115, 0, 0.6247], ["O", "4i", 0.168, 0, 0.9055], ["O", "4i", 0.2446, 0, 0.5265], ["O", "4i", 0.3221, 0, 0.3444], ["O", "8j", 0.0377, 0.3003, 0.3509], ["O", "8j", 0.1608, 0.3019, 0.0969]], "relaxed_in": "r²SCAN", "starting_structure": "a guess, made by putting other elements into another crystal's structure, and relaxing or resizing it with learned potentials"}, "values": {"net_doping_per_cm3": [1e+18, 1e+19, 1e+20, 1e+21], "seebeck_coefficient_microvolt_per_K": {"300 K": [-755, -557, -360, -171], "600 K": [-822, -624, -425, -228], "900 K": [-852, -654, -456, -257]}, "seebeck_coefficient_with_scattering_by_density_of_states_microvolt_per_K": {"300 K": [-706, -508, -313, -141], "600 K": [-795, -597, -399, -207], "900 K": [-836, -638, -440, -244]}, "seebeck_coefficient_by_axis_microvolt_per_K": {"best conducting": {"300 K": [-760, -562, -364, -174], "600 K": [-821, -623, -424, -226], "900 K": [-847, -649, -450, -251]}, "second": {"300 K": [-754, -555, -359, -171], "600 K": [-821, -622, -424, -227], "900 K": [-854, -656, -457, -259]}, "third": {"300 K": [-735, -537, -340, -156], "600 K": [-830, -632, -434, -242], "900 K": [-873, -675, -477, -280]}}, "conductivity_over_relaxation_time_1e18_per_ohm_m_s": {"300 K": [0.0064, 0.064, 0.63, 5.9], "600 K": [0.0051, 0.051, 0.51, 4.9], "900 K": [0.0043, 0.043, 0.43, 4.1]}, "conductivity_over_relaxation_time_by_axis_1e18_per_ohm_m_s": {"best conducting": {"300 K": [0.011, 0.11, 1.1, 10], "600 K": [0.009, 0.09, 0.9, 8.6], "900 K": [0.0075, 0.075, 0.74, 7.2]}, "second": {"300 K": [0.0056, 0.056, 0.55, 5.1], "600 K": [0.0044, 0.044, 0.44, 4.2], "900 K": [0.0037, 0.037, 0.37, 3.6]}, "third": {"300 K": [0.0025, 0.025, 0.25, 2.1], "600 K": [0.0019, 0.019, 0.19, 1.8], "900 K": [0.0017, 0.017, 0.17, 1.7]}}, "fermi_level_above_the_conduction_band_bottom_eV": {"300 K": [-0.17, -0.11, -0.05, 0.02], "600 K": [-0.39, -0.27, -0.15, -0.02], "900 K": [-0.62, -0.44, -0.27, -0.08]}, "conductivity_mass_in_electron_masses": {"300 K": [4.4, 4.4, 4.5, 4.8], "600 K": [5.5, 5.5, 5.5, 5.8], "900 K": [6.5, 6.5, 6.6, 6.8]}, "seebeck_mass_in_electron_masses": {"300 K": [7.6, 7.6, 7.6, 7.4], "600 K": [6.4, 6.4, 6.3, 6.1], "900 K": [5.4, 5.4, 5.4, 5.2]}, "highest_power_factor_over_relaxation_time_1e10_W_per_m_K2_s": {"300 K": 17, "600 K": 26, "900 K": 27}, "doping_at_that_power_factor_per_cm3": {"300 K": 1e+21, "600 K": 1e+21, "900 K": 1e+21}, "seebeck_coefficient_at_that_power_factor_microvolt_per_K": {"300 K": -171, "600 K": -228, "900 K": -257}, "gap_of_these_bands_eV": 5.13}, "ground_state": {"method": "r²SCAN", "program": "dft", "energy_above_hull_meV_per_atom": 0, "magnetic_order": "none"}, "notes_on_the_results": {"notes": ["The bands have a gap of 5.13 eV, against a gap of 5.14 eV without spin–orbit coupling.", "Within 0.3 eV of their bottom, the conduction bands have minima at a point near k = (0.76, 0.4, −0.33) (2 valleys), at a point near k = (1, 0.42, −0.5) (2 valleys, 0.04 eV higher), at a point near k = (0.81, 0, −0.65) (2 valleys, 0.05 eV higher), at the zone-boundary point k = (1, 0, −0.5) (one valley, 0.11 eV higher) and further off at other points. Here k is in the reciprocal axes of the conventional cell. Valleys with a barrier of under 15 meV between them count as one.", "The highest power factor is sought among the dopings of 10¹⁷ to 10²¹ per cm³ that give the coefficient the carriers' own sign, and leave the Fermi level within 0.5 eV of the gap. At 300, 600 and 900 K it is still rising at one of those limits.", "The remaining notes are on the crystal's structure and ground state.", "Learned potentials relaxed some other structures of this formula and put them higher, and DFT didn't calculate them, so one may still be lower."]}, "run_times": {"this_property": ["r²SCAN+SOC single point with band energies, 4 runs (26 atoms, 36 k-points): from 16 s (bands at 5 k-points) to 2.3 min (bands at 96 k-points) on 16 vCPUs, summing to 4.1 min.", "BoltzTraP2, band interpolation and Boltzmann transport (26 atoms, 30 bands, 192 irreducible k-points): 7 s on 4 vCPUs (AMD EPYC).", "BoltzTraP2, band interpolation and search for valleys (26 atoms, 30 bands, 192 irreducible k-points): 3 s on 4 vCPUs (AMD EPYC).", "Together these used 66 vCPU-minutes."]}}